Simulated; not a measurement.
{"formula": "NaMg4P3", "space_group": "R-3m", "property": "band gap", "method": {"name": "HSE06, without phonons or spin–orbit coupling, but for the values that name the coupling", "program": "dft", "known_error": "In our tests on 150 semiconductors to which it gave 1 to 4 eV, HSE06 missed the measured gap by 0.3 eV on average, and was up to about 1 eV too narrow in ionic ones."}, "notes": ["Coordinates of k are in the reciprocal axes of the conventional cell."], "structure": {"cell": {"a": 4.257, "c": 32.704}, "sites": [["Na", "3a", 0, 0, 0], ["Mg", "6c", 0, 0, 0.1996], ["Mg", "6c", 0, 0, 0.4045], ["P", "3b", 0, 0, 0.5], ["P", "6c", 0, 0, 0.2754]], "relaxed_in": "r²SCAN", "starting_structure": "a calculated one, made by putting other elements into a structure from the Materials Project or the Crystallography Open Database and relaxing it with the learned potential PET-OMat"}, "values": {"band_gap_eV": 2.04, "gap_type": "indirect", "valence_top_at": "Γ", "conduction_bottom_at": "zone-boundary point k = (0, 0.5, 1)", "least_direct_gap_eV": 2.3, "least_direct_gap_at": "Γ", "band_gap_with_spin_orbit_eV": 2.02}, "ground_state": {"method": "r²SCAN", "program": "dft", "energy_above_hull_meV_per_atom": 35, "band_gap_eV": 1.73, "magnetic_order": "none"}, "notes_on_the_results": {"notes": ["The gap with spin–orbit coupling is HSE06's, less the 0.02 eV that the coupling takes from the gap in r²SCAN on this structure."]}, "run_times": {"this_property": ["HSE06 single point with band energies (8 atoms, 64 k-points, bands at 3 k-points): 7 s on 16 vCPUs (AMD EPYC).", "r²SCAN+SOC single point with band energies (8 atoms, 64 k-points, with a search for the band edges over many further k-points): 8 s on 16 vCPUs (Intel Xeon).", "Together these used 4.0 vCPU-minutes.", "Of these, the runs added for a study of the band edges with spin–orbit coupling (methods run: r²SCAN+SOC) used 2.1 vCPU-minutes.", "A calculation may also rest on runs that weren't added for it."]}}